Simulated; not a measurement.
{"formula": "LuScO2", "space_group": "R-3m", "property": "phonon-limited electrical resistivity", "method": {"name": "An attempt at harmonic phonons and their coupling to the electrons by linear response in r²SCAN, without spin–orbit coupling, and then at the Boltzmann equation, whose result our own script scales to the converged plasma energy", "program": "dft"}, "notes": ["The DFT code relaxed the crystal again in r²SCAN, where its volume is the same. Linear response gave its harmonic phonons and their coupling to the electrons, on a mesh that stands for a supercell 12 Å wide. The electrons' smearing of 0.4 eV, with which the phonons were calculated, can hide a weak charge-density wave. For the sums over the Fermi surface, the phonons and their coupling were interpolated onto a much denser mesh."], "caution": "Some of these results are doubtful; see the notes after them.", "structure": {"cell": {"a": 3.466, "c": 18.294}, "sites": [["Lu", "3a", 0, 0, 0], ["Sc", "3b", 0, 0, 0.5], ["O", "6c", 0, 0, 0.3894]], "relaxed_in": "r²SCAN", "starting_structure": "a calculated one from the Alexandria database"}, "values": {"resistivity_300K_microohm_cm": null}, "ground_state": {"method": "r²SCAN", "program": "dft", "energy_above_hull_meV_per_atom": 79, "magnetic_order": "none"}, "notes_on_the_results": {"notes": ["No value is given. It is a semimetal or a poor metal, with a plasma energy of 1.5 eV in r²SCAN, whose few carriers depend too much on the functional and the mesh.", "The run's numbers follow all the same. They may be far off.", "By the Boltzmann equation, phonons give a perfect crystal 60.3 μΩ cm at 300 K, as the inverse of its mean conductivity. It is 42.6 in the plane of a and b, and 351 along c.", "Carriers, in r²SCAN: a plasma energy of 1.46 eV, 0.17 states per eV per atom at the Fermi level, and a root mean square speed of 0.28 × 10⁶ m/s. The plasma energy is a root mean square over directions. It is 1.74 in the plane of a and b, and 0.618 along c. The density of states is averaged over much less than 0.1 eV, and a mean over that range differs from it.", "Scattering: λ = 0.12, and λ_tr = 0.13 with each collision counted by how much it turns the current. Half of λ_tr comes from phonons under 19.1 meV. The lifetime, by Drude's formula, is 38.0 fs.", "In μΩ cm, the resistivity is 1207 λ_tr over the square of the plasma energy in eV, times 0.93 for how fully 300 K excites the phonons, and times 0.89 for the rest: the current favours the states that scatter least, and the bands change within kT of the Fermi level. With only the temperature and the phonons' excitation changed, as in Ziman's formula, it rises by 0.379% per K at 300 K, and falls to 8.88 μΩ cm at 77 K, where that formula errs high. Half of the resistivity at 77 K comes from phonons under 13.1 meV.", "The mean free path, weighted by the current, is 11.9 nm. A square wire 8 nm wide along a, the best of three directions at right angles, would have 86.8 μΩ cm, if its walls scatter every electron diffusely. Wires in other directions may differ: in our two tests on cubic metals, they gave up to 7% more in NiAl, and about twice as much in ReO₃.", "By Drude's formula, the resistivity is scaled from the plasma energy on the Fermi surface's mesh to the converged one. The mean free path isn't scaled, and its change with the mesh isn't given. With an eighth of the points on the mesh for the Fermi surface, the resistivity comes out within 1%, and the wire's differs by 1%. The full mesh's density of states is within 3% of the converged one. The phonons' own mesh wasn't refined. The phonons were calculated directly at none of the wavevectors that would double the primitive cell, so an instability there could be missed.", "The remaining notes are on the crystal's structure and ground state.", "The ground state's bands, in r²SCAN, touch or overlap only slightly, and that functional can close a real gap."], "on_the_method": {"known_error": "In our tests it gave 0.35 to 1.6 times the measured resistivities of 37 compounds, and typically 0.85 times. Those runs had passed the checks that this one failed."}}, "run_times": {"this_property": ["r²SCAN single point (4 atoms, 196 k-points): 6 s on 4 vCPUs (Intel Xeon Platinum 8488C).", "r²SCAN relaxation, 3 runs (4 atoms): from 7 s (578 k-points, 4 steps) to 14 s (4,000 k-points, 3 steps) on 4 vCPUs (Intel Xeon 6975P-C), summing to 29 s.", "r²SCAN DFPT electron–phonon coupling with its ground state, Boltzmann resistivity and Eliashberg equations (4 atoms, 675 k-points, 25-point q-mesh, 12,800-point fine k- and q-mesh): 12 min on 16 vCPUs (AMD EPYC).", "Together these used 3.1 vCPU-hours."]}}